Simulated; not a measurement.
{"formula": "IOF3", "space_group": "P2_12_12_1", "property": "electronic permittivity and Born charges", "method": {"name": "HSE06 perturbation theory, with the ions held, on the structure from r²SCAN+rVV10", "program": "dft", "known_error": "In our tests of HSE06 on 19 crystals without moments, the electronic permittivity was typically 2% from the measured one, and at worst 35% too low."}, "notes": ["The indices and the reflectance, at normal incidence, hold well below the gap and above the vibrations, and the polarisability is by Clausius and Mossotti's relation. A single permittivity is a mean over directions, and the single index and the reflectance follow from the mean electronic permittivity. The principal indices are listed lowest first, and the birefringence is their spread.", "Tensors have x along a and y in the plane of a and b, and a Born tensor is that of the atom at its site's listed position, with a row for each direction of the field. An element's sites are numbered in the structure's order.", "The structure's stability wasn't tested in HSE06.", "The values leave out spin–orbit coupling.", "The remaining notes are on the crystal's structure and ground state.", "The gap of a halide in r²SCAN+rVV10 is typically 25 to 35% too narrow, by our tests.", "With spin–orbit coupling a gap in r²SCAN+rVV10 is usually too narrow, so it needn't be nearer the real one than the gap without."], "caution": "The crystal's structure or ground state is in some doubt; see the notes after the results.", "values": {"electronic_permittivity": 2.86, "refractive_index": 1.69, "principal_refractive_indices": [1.636, 1.714, 1.72], "birefringence": 0.084, "reflectance_below_the_gap": 0.066, "electronic_polarisability_Å3_per_formula_unit": 6.76, "electronic_permittivity_tensor": [[2.96, 0, 0], [0, 2.68, 0], [0, 0, 2.94]], "born_charges_e": [{"site": "I", "mean": 4.99, "tensor": [[5.36, 0.25, 0.24], [-1.04, 4.3, 0.35], [0.36, 0.12, 5.31]]}, {"site": "O", "mean": -1.68, "tensor": [[-2.33, -1.19, -1.07], [-0.67, -1.38, -0.55], [-0.82, -0.84, -1.32]]}, {"site": "F1", "mean": -1.29, "tensor": [[-0.73, 0.27, 0.62], [0.24, -1.16, -0.79], [0.58, -1.08, -1.96]]}, {"site": "F2", "mean": -0.95, "tensor": [[-1.42, -0.02, 0.48], [0.47, -0.49, -0.32], [0.81, -0.16, -0.95]]}, {"site": "F3", "mean": -1.08, "tensor": [[-0.88, 0.24, -0.54], [0.59, -1.27, 0.89], [-0.59, 0.51, -1.08]]}]}, "structure": {"cell": {"a": 4.954, "b": 5.37, "c": 11.132}, "sites": [["I", "4a", 0.1563, 0.0667, 0.0903], ["O", "4a", 0.1854, 0.6578, 0.5315], ["F", "4a", 0.0335, 0.2813, 0.2197], ["F", "4a", 0.038, 0.0081, 0.6839], ["F", "4a", 0.1787, 0.1222, 0.4611]], "relaxed_in": "r²SCAN+rVV10", "starting_structure": "a calculated one from the Materials Project"}, "ground_state": {"method": "r²SCAN+rVV10", "program": "dft", "energy_above_hull_meV_per_atom": 6, "magnetic_order": "none"}, "notes_on_the_results": {"notes": ["The remaining notes are on the crystal's structure and ground state.", "Learned potentials relaxed some other structures of this formula and put them higher, and DFT didn't calculate them, so one may still be lower."]}, "run_times": {"this_property": ["HSE06 single point (20 atoms, 8 k-points): 20 s on 16 vCPUs (AMD EPYC).", "HSE06 DFPT permittivity and Born charges with their ground state (20 atoms, 8 k-points, further k-points of its own for the field's response): 77 s on 16 vCPUs (AMD EPYC).", "Together these used 26 vCPU-minutes."]}}